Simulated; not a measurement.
{"formula": "CsY(SeO4)2", "space_group": "P-3m1", "property": "point defect", "of": {"defect": "N on O's site", "site": ["O", "6i", 0.1773, 0.8227, 0.3408]}, "method": {"name": "r²SCAN supercell at one k-point, searched from several starting structures in PBEsol, corrected for its size, and set against HSE06's band edges", "program": "VASP 6.6.1, with our DFT code for the band edges and the permittivity, and pydefect 0.10.1 for the correction", "known_error": "Twenty-four acceptors' levels were 0.26 eV from measured ones on average, and mostly too deep; formation energies were 0.5 eV off for Schottky and Frenkel pairs, nearly all in halides, and a like calculation of neutral oxygen vacancies was 0.8 eV off."}, "notes": ["Each charge's spin was chosen at a k-point that splits degenerate levels, and in PBEsol unless another came close there, so a higher one may be the true one. Only the nearest neighbours are listed, so longer bonds may be left out.", "The remaining notes are on the crystal's structure and ground state.", "The gap in r²SCAN is typically 20 to 30% too narrow, by our tests."], "caution": "Some of these results are doubtful; see the notes after them.", "values": {"stable_charges": null, "transition_levels": null, "formation_energy_with_fermi_level_at_valence_band_top_eV": null, "formation_energy_with_fermi_level_in_mid_gap_eV": null}, "structure": {"cell": {"a": 5.701, "c": 8.629}, "sites": [["Cs", "1a", 0, 0, 0], ["Y", "1b", 0, 0, 0.5], ["Se", "2d", "1/3", "2/3", 0.2735], ["O", "2d", "1/3", "2/3", 0.0866], ["O", "6i", 0.1773, 0.8227, 0.3408]], "relaxed_in": "r²SCAN", "starting_structure": "a calculated one from the Open Quantum Materials Database"}, "ground_state": {"method": "r²SCAN", "program": "our DFT code", "energy_above_hull_meV_per_atom": 9, "magnetic_order": "none"}, "notes_on_the_results": {"notes": ["Charges from +1 to −1 were calculated, in a supercell of 48 atoms whose images lie 10.3 Å apart. There, at one mean-value k-point, away from Γ, VASP relaxed 13 defect structures with PBEsol, and then, with r²SCAN, the best at each charge that the defect held. A relaxation stops, often at its first step in the second functional, once it is predicted to gain under 4 meV more in the first or 8 meV in the second, and that gain is counted. One that runs out of steps may have up to 50 meV left. The size correction (after Kumagai and Oba) uses a static permittivity of 5.4 to 6.9 by axis. Of two sites it is on the one that is lowest at a charge of −1, by 0.26 eV in PBEsol. Its other charges were started only there, and on another site its levels may differ.", "The band edges are HSE06's, by our DFT code, 6.2 eV apart. Aligned by the mean electrostatic potential, HSE06's valence-band top lies 0.85 eV below r²SCAN's, and its conduction-band bottom 0.44 eV above r²SCAN's, whose gap is 4.86 eV with the supercell's settings. Unless it is said below, a deep level stays put while those edges move, so its depth changes by that edge's shift.", "The defect's levels aren't settled, since the perfect crystal itself gains by the distortion that the defect sets off.", "What follows is what came out all the same, and none of it is settled. Started from the distortion around one of the defect's states, the perfect supercell falls by 0.11 eV in PBEsol, and each state's energy may hold a gain of that kind. As the Fermi level rises through the gap, the defect's charge goes from +1 to 0, then −1. (+1/0) lies 1.34 eV above the valence-band top and 4.81 eV below the conduction-band bottom. (0/−1) lies 3.04 eV above the valence-band top and 3.12 eV below the conduction-band bottom.", "At a charge of −1, it has 1 Se at 1.65 Å and 1 Y at 2.17 Å, where O had 1 Se at 1.65 Å and 1 Y at 2.23 Å, and lies 0.4 Å off the site. At a charge of 0, with one unpaired electron and 78% of the atoms' spin on one N, it has 1 Se at 1.74 Å and 1 Y at 2.38 Å, where O had 1 Se at 1.65 Å and 1 Y at 2.23 Å, and lies 0.6 Å off the site. At a charge of +1, with two unpaired electrons and 79% of the atoms' spin on one N, it has 1 Se at 1.84 Å and 1 Y at 2.53 Å, where O had 1 Se at 1.65 Å and 1 Y at 2.23 Å.", "Formation energy, not settled: 5.06 eV with the Fermi level in mid-gap (3.75 eV at the valence-band top and 1.98 eV at the conduction-band bottom), with chemical potentials, counted from the elements at 0 K, of −1.03 eV for N and −0.41 eV for O, in equilibrium with N₂ gas at 1000 K and 1 bar, solid Cs₂SeO₄ from the Materials Project and solid Y₂(SeO₃)₃ (structure by analogy). By these energies the crystal can't form from O₂ at 1000 K and 1 bar (−1.10 eV for O), so the growth that needs the least of that gas is taken, whether or not it is the best.", "At a charge of 0 the defect can capture an electron from the conduction-band bottom, which frees 3.12 eV. Its luminescence isn't settled, since its levels aren't, so these numbers are only for information. The atoms then move, by 4.3 amu^½ Å in mass-weighted distance, and give 1.45 eV to phonons, so the emission peaks at 1.67 eV. Of that relaxation, 0.51 eV is the correction for the cell's size, mostly for the ions' polarisation beyond it. The motion and its forces are only those within the cell. By the forces that set off that motion, the phonons' mean energy is 60 meV, and so the Huang–Rhys factor is 24. That makes the band 0.69 eV wide at half its height in the cold, and 0.76 eV at 300 K. The two states' parabolas cross 0.48 eV up, which is the classical barrier to capture without light. Any error in HSE06's gap passes into these energies.", "At a charge of +1 at least one starting structure didn't settle, or rearranged the whole cell, and is left out.", "The remaining notes are on the crystal's structure and ground state.", "The crystal lies 9 meV per atom above another structure of this formula, one from Alexandria in space group P-3."]}, "run_times": {"this_property": ["Our DFT code, r²SCAN single point (12 atoms, 48 k-points): 8 s on 4 vCPUs (Intel Xeon).", "Our DFT code, HSE06 single point with band energies (12 atoms, 36 k-points, bands at 2 k-points): 37 s on 16 vCPUs (Intel Xeon).", "Our DFT code, r²SCAN single point with band energies (12 atoms, 100 k-points, bands at 4 k-points): 11 s on 4 vCPUs (Intel Xeon).", "Our DFT code, r²SCAN DFPT Γ-point phonons, permittivity and Born charges with their ground state (12 atoms, 48 k-points, further k-points of its own for the field's response): 26 s on 16 vCPUs (Intel Xeon).", "pydefect, finite-size charge corrections, 13 runs: 2 to 3 s each on 4 vCPUs, summing to 29 s.", "Its runs, timed or not, include those on the perfect crystal, and any on an element, but not those behind its hull of competing phases."]}}